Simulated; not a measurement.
{"formula": "Cu2CdSnSe4", "space_group": "I-42m", "property": "core-level shift in X-ray photoemission", "of": {"line": "Sn 3d", "reference": "white tin, in space group 141"}, "method": {"name": "r²SCAN without spin–orbit coupling, with a core electron lifted to the Fermi level on one atom in a supercell of 64 atoms, and the valence electrons relaxed (ΔSCF). Our own script subtracts the reference crystal's result", "program": "VASP 6.6.1", "known_error": "In our tests on 43 lines of metals it missed the measured shifts by 0.3 eV on average, and Pd's and Pt's in intermetallics were about 0.6 too high."}, "notes": ["A positive shift is a higher binding energy than the reference's. The initial-state part is from the level's depth in the ground state, and the screening part is positive where the hole is screened less well than in the reference. Satellites, vibrations and surfaces are left out.", "The level's depth is from the crystal's own cell, and the screening part from two runs of the supercell with the same settings, with the hole and without. There the hole's atom is a species of its own, and the others may have softer PAW files.", "The reference was calculated at its measured structure.", "The remaining notes are on the crystal's structure and ground state.", "r²SCAN puts Cu's and Ag's filled d levels too high, so such a compound's gap is typically 0.6 to 1.1 eV too narrow, and can close."], "caution": "Some of these results are doubtful; see the notes after them.", "structure": {"cell": {"a": 5.853, "c": 11.467}, "sites": [["Cu", "4d", 0, 0.5, 0.25], ["Cd", "2a", 0, 0, 0], ["Sn", "2b", 0, 0, 0.5], ["Se", "8i", 0.2441, 0.2441, 0.3595]], "relaxed_in": "r²SCAN", "starting_structure": "a measured one from the Crystallography Open Database"}, "values": {"binding_energy_from_the_fermi_level_eV": 486.33, "binding_energy_shift_eV": 1.43, "initial_state_part_eV": 0.8, "screening_part_eV": 0.63, "counted_from": "the Fermi level", "reference_counted_from": "the Fermi level"}, "ground_state": {"method": "r²SCAN", "program": "our DFT code", "energy_above_hull_meV_per_atom": 7, "magnetic_order": "none"}, "notes_on_the_results": {"notes": ["The supercell has few carriers with which to screen the hole, and its Fermi level rises by 0.4 eV, so the energy may be too high by up to that much."]}, "run_times": {"this_property": ["VASP, r²SCAN ground state with its core levels, 2 runs: 47 s (8 atoms, 432 k-points) and 51 s (2 atoms, 4,320 k-points) on 16 vCPUs (AMD EPYC).", "VASP, r²SCAN ΔSCF core-level binding energy from a ground state and a core-hole run, 2 runs: 2.8 min (32 atoms, 3×3×3 k-mesh) and 16 min (64 atoms, 16 k-points) on 16 vCPUs (AMD EPYC).", "Together these used 5.4 vCPU-hours.", "Its runs, timed or not, include those on its reference."]}}